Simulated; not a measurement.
{"film": "amorphous In–Ga–Zn oxide (In:Ga:Zn = 3:2:1)", "defect": "one added H", "series": "Added H atoms in amorphous In–Ga–Zn oxide (In:Ga:Zn = 3:2:1), from site to site", "method": "Plane-wave PAW DFT in our DFT code, at the one k-point (¼, ¼, ¼) and at the film's own fixed lattice. r²SCAN found the structures, with the middle of a smooth cutoff at 330 eV in the searches and then at 540 eV. HSE06, DD-PBE0 and HISS are single points at those structures, at 510 eV. DD-PBE0 has 1/ε∞ = 0.267 of exact exchange, by the film's calculated ε∞, and HISS is a double range-separated hybrid. An even number of electrons was relaxed without spin, and then tested for a lower magnetic state in r²SCAN, but in the hybrids only at saddles with a narrow gap. \"HSE06, relaxed\" is no single point, but has each structure converged again in HSE06. At each charge DFT relaxed starting structures about the site, and for a full shell that stayed there a learned potential proposed more. The lowest form at the site was taken, which needn't be the lowest in the cell. Where hops were searched, it then settled, step by step, into any lower minimum that it reaches with its electrons kept, either over less than 0.2 eV or, if that minimum is no hop away, by a way no higher than its lowest hop. Values are for the settled form unless they say otherwise. H was searched throughout one sphere, of radius 3.5 Å about an O, so its forms lie at different places. At +1 it's a hydroxyl. At −1 it was searched as H⁻ on metal, and separately as a hydroxyl beside two electrons that metals trap within 4.2 Å of the H, and a level takes the lower of those in each method unless it says otherwise. That second search mostly began by drawing two metals together as the O between them made way. It had no learned potential, hops or settling, so how fast its form arises is unknown, and charge 0 wasn't started from it. A hop moves an O or H by over 1.5 Å to another site, or changes what an H is bonded to. It keeps any trapped electrons at every minimum and saddle on its way, and in r²SCAN has a barrier back of at least 0.15 eV. Its barrier is r²SCAN's highest saddle over the start, with no zero-point energy or correction for images. Where it has several, those within 0.1 eV of that one were tested too, and some lower ones, as where its prefactor is large. Its rate adds the waiting time over any of them that lengthens the wait by a quarter or more in some method. An untested one may still be the slowest. A rate is along that one way, and counts no time in any minimum but the start. A hop's end may fall further. A single hop may be undone, so these aren't the activation energies of diffusion. Climbing-image nudged elastic bands (NEBs) ran towards the likeliest neighbouring minima. A saddle was sought at each hump, and any that converged was relaxed down both sides, until saddles, or NEBs with no hump, joined the two ends, or a few rounds had run. The lowest hops found are given, with each sort of end in turn. Rates are from harmonic transition-state theory with quantum modes and no thermal expansion, times Skodje and Truhlar's tunnelling factor for a parabolic barrier. A prefactor is one saddle's rate divided by exp(−barrier/kT), so it includes the zero-point energy, which the barrier leaves out. Every method's rate has r²SCAN's prefactor, in which any other mode within 15 cm⁻¹ of zero counts as 15. The modes are the whole cell's, at the lower cutoff. Structures and charges are r²SCAN's. In, Ga and Zn count as bonded to O within 2.65, 2.35 and 2.5 Å, and to H within 2.45, 2.2 and 2.25. A bond to O is broken or made if it passes that by 0.15 Å on both sides. Coordinates are in Å from the O, the vacant site, the H or the middle of two H.", "film's_making": "The film is modelled by 8 cubic, periodic and stoichiometric cells of 174 atoms, with no surface and no hydrogen of their own. A learned potential cooled each from a melt, at 10 K/ps from 1,900 to 700 K, at no pressure. r²SCAN relaxed the cells to zero pressure, though a cube keeps a shear stress of about 1 GPa, and aged them: it put a vacancy (neutral, and +2) or a proton at each O, or a hydride beside each metal atom, relaxed, undid that and relaxed again, and kept any form that was over 0.04 eV lower with no O–O or metal–metal bond. A wider search can still find lower ones. A sputtered or ALD film isn't made so, and its structure may differ.", "known_errors": "At 34 sites r²SCAN's search was repeated with twice the effort and another seed. Of their 50 lowest barriers, 37 stayed within 0.05 eV. The rest moved by a median of 24%, and three several-fold, mostly as the defect began in another form. At the full cutoff and with opposite finite differences, 12 hops' r²SCAN prefactors moved by 0.08 of a decade (root mean square; 20%), but the harmonic approximation itself wasn't tested. Converged again in cells eight times as large, in r²SCAN at the lower cutoff, 61 barriers moved by 0.10 eV (root mean square; 12% of their mean), and most where the defect rearranges the film widely. Nine more had saddles whose filled level lay over r²SCAN's conduction edge or within 0.3 eV of it, and at least four of those ionised. Even with their electrons kept at the defect, the nine fell by 25% on average (17% in HSE06 at those structures), and two by over 75%. At the same structures, 31 r²SCAN barriers differed in VASP by 0.05 eV (root mean square; 6%). Against the RPA at the same structures, 36 barriers of defects with H were on average 12% lower in r²SCAN, and 7 to 8% in HSE06 and DD-PBE0, while HISS's scattered by 12%. For 24 of bare vacancies, the root mean square difference was 5% in HSE06 and DD-PBE0, 10% in r²SCAN and 14% in HISS. ", "lab_check": "We found no measurement of single hops in a film, or of H⁻'s, so only H⁺'s long-range diffusion was tested. For H⁺ in crystalline In₂O₃, HSE06's diffusivity at 450 °C was 6 times the measured one, within our bar of 30 times, but its activation energy was 44% (0.21 eV) too high, which misses our bar of 25%. In amorphous InGaZnO₄, HSE06's diffusivity (a geometric mean of eight cells) was off from four measured ones by a factor of 12 (from the logarithms' root mean square), within the bar of 30, being about 12 times too low at 100 °C and 19 times too high at 400. Its activation energy was 54% (0.44 eV) over the slope through those four, which misses the bar of 25%, and the other methods' were 46 to 68% over. The search was widened after the first comparison, in which HSE06 had a factor of 14 and 61%. The four are from one study, by way of a later paper's figure, of films rich in H whose ratio we took to be 1:1:1, and don't lie on one line: deuterium's slope up to 200 °C is 0.89 eV, and H's from 300 °C is 1.29. In crystalline ZnO, where we set no bar as measured slopes disagree, HSE06's diffusivity at 300 °C was about 85 times two measured ones, which traps may lower. Models of films' anneals and transistors' drift that were built on like calculations have missed their tests against measurements.", "cell": {"atoms": "In36 Ga24 Zn12 O102", "side_Å": 13.03, "film's_density_g/cm³": 6.15}, "site": "cell 4, site 167, an O that was chosen at random, apart from its cell's others", "charges": [{"charge": "+1", "start": {"hydrogen_is": "a hydroxyl", "hydrogen": [{"nearest_O_Å": 0.983, "next_O_Å": 1.74, "between_those_O_Å": 2.71, "nearest_O's_metals": "Zn at 1.93 Å (4 O), Zn at 1.94 Å (4 O)", "Bader_charge_e": 0.61}]}, "search": "18 relaxations at neighbouring places, 29 NEBs and 41 saddles", "hops": [{"hop": "the proton moves to another O", "saddles_on_the_way": 3, "H_moves_Å": [2.98], "film's_change": {"furthest_move": "Ga by 1.00 Å", "move_over_0.5_Å": "1 Ga and 1 O", "bonds_broken": "1 Ga–O and 1 Zn–O", "bonds_made": "1 Ga–O"}, "saddle": {"its_unstable_mode_moves_most": "H", "hydrogen": [{"nearest_O_Å": 1.236, "next_O_Å": 1.26, "between_those_O_Å": 2.48, "nearest_O's_metals": "Ga at 1.94 Å (4 O), Zn at 2.03 Å (5 O), Zn at 2.04 Å (4 O)", "Bader_charge_e": 0.61}], "atoms_within_3.5_Å_of_the_moving_H_xyz": "H 0.00 0.00 0.00; O 0.29 1.20 -0.09; O -0.29 -1.21 -0.19; Ga 0.96 0.81 -1.87; Zn -1.47 2.05 -0.65; Zn -1.66 -1.06 -1.74; O 2.17 -0.53 -1.47; O -0.75 0.53 -2.51; In -0.91 -2.04 1.69; Zn 1.33 2.06 1.44; In 1.41 -2.52 -0.74; O -1.33 -0.38 2.91; O 1.97 0.61 2.60; O -3.29 -0.48 -0.87", "imaginary_wavenumber_cm⁻¹": 1076}, "end": {"hydrogen_is": "a hydroxyl", "hydrogen": [{"nearest_O_Å": 0.991, "next_O_Å": 1.91, "between_those_O_Å": 2.89, "nearest_O's_metals": "Zn at 2.14 Å (4 O), In at 2.20 Å (5 O), In at 2.24 Å (6 O)", "Bader_charge_e": 0.6}]}, "end_over_the_start_eV": {"r²SCAN": 0.19, "HSE06": 0.21, "DD-PBE0": 0.21, "HISS": 0.21, "HSE06, relaxed": 0.2}, "barrier_eV": {"r²SCAN": 0.46, "HSE06": 0.5, "DD-PBE0": 0.51, "HISS": 0.59, "HSE06, relaxed": 0.5}, "barrier's_range_across_methods": {"eV": 0.13, "percent_of_their_mean": 26}, "repeats": [{"method": "r²SCAN in VASP 6.6.1, with its usual PAW potentials (In_d, Ga_d, Zn, O and H), at 600 eV and at the same k-point and structures. Where a filled level lies within 0.5 eV of the conduction edge, the lower of a singlet and a triplet is taken. A charged cell's PBEsol start warns of BRMIX, as it begins from neutral atoms.", "barrier_eV": 0.46}], "zero-point_change_eV": -0.13, "other_saddles_that_slow_it": [{"over_r²SCAN's_highest_eV": {"r²SCAN": -0.11, "HSE06": -0.14, "DD-PBE0": -0.15, "HISS": -0.24}, "imaginary_wavenumber_cm⁻¹": 411, "zero-point_change_eV": -0.03, "prefactor_THz": {"100 °C": 40.0, "250 °C": 39.0, "400 °C": 40.0}}, {"over_r²SCAN's_highest_eV": {"r²SCAN": -0.17, "HSE06": -0.17, "DD-PBE0": -0.17, "HISS": -0.18}, "imaginary_wavenumber_cm⁻¹": 104, "zero-point_change_eV": -0.03, "prefactor_THz": {"100 °C": 9.5, "250 °C": 9.0, "400 °C": 8.8}}], "rates": {"100 °C": {"prefactor_THz": 960.0, "log10_of_the_rate_per_second": {"r²SCAN": 8.4, "HSE06": 8.0, "DD-PBE0": 7.8, "HISS": 6.8, "HSE06, relaxed": 7.9}, "range_in_decades": 1.5, "H's_rate_over_D's": 2.8}, "250 °C": {"prefactor_THz": 240.0, "log10_of_the_rate_per_second": {"r²SCAN": 9.6, "HSE06": 9.3, "DD-PBE0": 9.2, "HISS": 8.5, "HSE06, relaxed": 9.3}, "range_in_decades": 1.1, "H's_rate_over_D's": 2.0}, "400 °C": {"prefactor_THz": 120.0, "log10_of_the_rate_per_second": {"r²SCAN": 10.3, "HSE06": 10.0, "DD-PBE0": 10.0, "HISS": 9.4, "HSE06, relaxed": 10.0}, "range_in_decades": 0.8, "H's_rate_over_D's": 1.7}}, "notes": ["Its rates, and H's over D's (in r²SCAN), count the other saddles given too, while the barrier and the prefactor beside them are those of r²SCAN's highest alone. A height over it is from single points at both saddles, as the search left them, with spin tested only at a narrow gap. Relaxed HSE06 takes HSE06's."]}, {"hop": "the proton moves to another O", "saddles_on_the_way": 2, "H_moves_Å": [2.73], "film's_change": {"furthest_move": "Ga by 1.14 Å", "move_over_0.5_Å": "1 Ga and 1 Zn", "bonds_broken": "1 Ga–O", "bonds_made": "1 Ga–O and 1 Zn–O"}, "saddle": {"its_unstable_mode_moves_most": "H", "hydrogen": [{"nearest_O_Å": 1.25, "next_O_Å": 1.27, "between_those_O_Å": 2.52, "nearest_O's_metals": "Ga at 1.96 Å (4 O), Zn at 2.02 Å (4 O), Zn at 2.11 Å (5 O)", "Bader_charge_e": 0.61}], "atoms_within_3.5_Å_of_the_moving_H_xyz": "H 0.00 0.00 0.00; O 0.65 -1.07 0.02; O -0.73 1.04 -0.09; Zn -1.23 -1.84 -0.56; In 0.61 1.94 -1.57; Zn 1.81 -0.97 1.66; O -2.41 -1.08 0.82; Zn -1.51 -0.40 2.38; Ga -0.75 2.55 1.16; Ga 1.42 -2.11 -1.45; O 0.33 -0.62 2.91; O 0.03 0.48 -2.96; O 2.45 1.84 -0.68; In -3.01 0.82 -0.84; O -2.51 -0.86 -1.95; O 1.19 2.45 1.91; O -1.23 1.66 2.68; O -0.22 -2.60 -2.19", "imaginary_wavenumber_cm⁻¹": 1229}, "end": {"hydrogen_is": "a hydroxyl", "hydrogen": [{"nearest_O_Å": 0.973, "next_O_Å": 2.29, "between_those_O_Å": 3.19, "nearest_O's_metals": "Ga at 2.04 Å (6 O), In at 2.23 Å (5 O), In at 2.35 Å (5 O)", "Bader_charge_e": 0.58}]}, "end_over_the_start_eV": {"r²SCAN": 0.28, "HSE06": 0.3, "DD-PBE0": 0.3, "HISS": 0.33, "HSE06, relaxed": 0.3}, "barrier_eV": {"r²SCAN": 0.75, "HSE06": 0.82, "DD-PBE0": 0.83, "HISS": 0.96, "HSE06, relaxed": 0.81}, "barrier's_range_across_methods": {"eV": 0.21, "percent_of_their_mean": 25}, "zero-point_change_eV": -0.14, "rates": {"100 °C": {"prefactor_THz": 240.0, "log10_of_the_rate_per_second": {"r²SCAN": 4.3, "HSE06": 3.4, "DD-PBE0": 3.1, "HISS": 1.5, "HSE06, relaxed": 3.4}, "range_in_decades": 2.8, "H's_rate_over_D's": 7.3}, "250 °C": {"prefactor_THz": 42.0, "log10_of_the_rate_per_second": {"r²SCAN": 6.4, "HSE06": 5.8, "DD-PBE0": 5.6, "HISS": 4.4, "HSE06, relaxed": 5.8}, "range_in_decades": 2.0, "H's_rate_over_D's": 3.6}, "400 °C": {"prefactor_THz": 19.0, "log10_of_the_rate_per_second": {"r²SCAN": 7.7, "HSE06": 7.2, "DD-PBE0": 7.0, "HISS": 6.1, "HSE06, relaxed": 7.2}, "range_in_decades": 1.6, "H's_rate_over_D's": 2.6}}}, {"hop": "the proton moves to another O", "saddles_on_the_way": 2, "H_moves_Å": [0.83], "film's_change": {"furthest_move": "Ga by 1.24 Å", "move_over_0.5_Å": "1 Ga and 1 O", "bonds_broken": "1 In–O, 1 Ga–O and 1 Zn–O", "bonds_made": "2 Ga–O"}, "saddle": {"its_unstable_mode_moves_most": "H", "hydrogen": [{"nearest_O_Å": 1.232, "next_O_Å": 1.23, "between_those_O_Å": 2.35, "nearest_O's_metals": "Ga at 1.98 Å (4 O), Zn at 1.99 Å (4 O), Zn at 1.99 Å (4 O)", "Bader_charge_e": 0.59}], "atoms_within_3.5_Å_of_the_moving_H_xyz": "H 0.00 0.00 0.00; O -0.67 -0.50 0.91; O 0.64 -0.23 -1.03; Ga -0.35 -1.83 -0.53; O 0.66 2.42 0.38; In 2.23 1.31 -0.63; Zn -2.61 -0.20 0.56; Zn 0.19 -0.24 2.69; O -1.73 1.20 -1.85; In -1.20 2.69 -0.47; In 0.08 0.66 -2.94; O -2.01 -1.90 -1.22; O 1.02 -2.95 -0.19; O 1.71 1.05 2.67; O 1.31 2.14 -2.32; O 3.34 -0.69 0.25; O -2.77 1.93 0.85", "imaginary_wavenumber_cm⁻¹": 1105}, "end": {"hydrogen_is": "a hydroxyl", "hydrogen": [{"nearest_O_Å": 0.976, "next_O_Å": 2.01, "between_those_O_Å": 2.63, "nearest_O's_metals": "Ga at 2.08 Å (5 O), In at 2.19 Å (6 O), In at 2.41 Å (6 O)", "Bader_charge_e": 0.57}]}, "end_over_the_start_eV": {"r²SCAN": 0.28, "HSE06": 0.34, "DD-PBE0": 0.35, "HISS": 0.47, "HSE06, relaxed": 0.33}, "barrier_eV": {"r²SCAN": 0.79, "HSE06": 0.82, "DD-PBE0": 0.83, "HISS": 0.91, "HSE06, relaxed": 0.82}, "barrier's_range_across_methods": {"eV": 0.12, "percent_of_their_mean": 14}, "zero-point_change_eV": -0.12, "rates": {"100 °C": {"prefactor_THz": 290.0, "log10_of_the_rate_per_second": {"r²SCAN": 3.7, "HSE06": 3.4, "DD-PBE0": 3.2, "HISS": 2.1, "HSE06, relaxed": 3.3}, "range_in_decades": 1.6, "H's_rate_over_D's": 5.4}, "250 °C": {"prefactor_THz": 72.0, "log10_of_the_rate_per_second": {"r²SCAN": 6.2, "HSE06": 6.0, "DD-PBE0": 5.8, "HISS": 5.1, "HSE06, relaxed": 5.9}, "range_in_decades": 1.1, "H's_rate_over_D's": 3.0}, "400 °C": {"prefactor_THz": 38.0, "log10_of_the_rate_per_second": {"r²SCAN": 7.6, "HSE06": 7.4, "DD-PBE0": 7.3, "HISS": 6.7, "HSE06, relaxed": 7.4}, "range_in_decades": 0.9, "H's_rate_over_D's": 2.4}}}]}, {"charge": "−1", "start": {"hydrogen_is": "H on metal", "hydrogen": [{"nearest_O_Å": 2.403, "its_metals": "In at 1.75 Å (4 O)", "Bader_charge_e": -0.39}]}, "search": "22 relaxations at neighbouring places, 13 NEBs and 16 saddles", "ionising": "It can give electrons to the conduction band, as it becomes a hydroxyl. In r²SCAN the lowest such way found has its top 0.67 eV over the start. That is only an upper bound, and has no rate, since the band lies well over its true edge at this k-point.", "hops": [{"hop": "H moves among the metals", "saddles_on_the_way": 1, "H_moves_Å": [3.59], "film's_change": {"furthest_move": "O by 0.66 Å", "move_over_0.5_Å": "2 O and 1 Zn", "bonds_broken": "1 Zn–O", "bonds_made": "1 Zn–O"}, "saddle": {"its_unstable_mode_moves_most": "H", "hydrogen": [{"nearest_O_Å": 2.081, "its_metals": "In at 1.79 Å (5 O), Ga at 2.04 Å (5 O), In at 2.12 Å (5 O)", "Bader_charge_e": -0.43}], "atoms_within_3.5_Å_of_the_moving_H_xyz": "H 0.00 0.00 0.00; In 1.58 -0.84 -0.08; Ga -0.68 0.91 -1.68; O -1.88 0.88 -0.17; In -0.77 1.14 1.61; O 1.36 0.52 1.69; O 0.39 -0.91 -2.03; O 0.66 -2.18 1.92; O 0.86 1.73 -2.36; O -2.05 -2.29 -0.94; Zn -2.98 -0.60 -1.18; O 0.24 3.26 0.10; O 2.97 -0.07 -1.42; Ga -0.69 -2.40 -2.16; O -0.84 -0.49 3.16; Ga 1.11 -0.69 3.16; Zn 1.95 2.74 -0.72; O -2.09 0.23 -2.75", "imaginary_wavenumber_cm⁻¹": 434}, "end": {"hydrogen_is": "H on metal", "hydrogen": [{"nearest_O_Å": 2.324, "its_metals": "Zn at 1.72 Å (3 O), Ga at 1.75 Å (5 O), In at 2.34 Å (4 O)", "Bader_charge_e": -0.48}]}, "end_over_the_start_eV": {"r²SCAN": -0.03, "HSE06": -0.07, "DD-PBE0": -0.08, "HISS": -0.1, "HSE06, relaxed": -0.07}, "barrier's_range_across_methods": {"eV": 0.21, "percent_of_their_mean": 25}, "repeats": [{"method": "r²SCAN in VASP 6.6.1, with its usual PAW potentials (In_d, Ga_d, Zn, O and H), at 600 eV and at the same k-point and structures. Where a filled level lies within 0.5 eV of the conduction edge, the lower of a singlet and a triplet is taken. A charged cell's PBEsol start warns of BRMIX, as it begins from neutral atoms.", "barrier_eV": 0.75}], "zero-point_change_eV": -0.05, "rates": {"100 °C": {"prefactor_THz": 210.0, "log10_of_the_rate_per_second": {"r²SCAN": 3.8, "HSE06": 3.0, "DD-PBE0": 2.7, "HISS": 0.9, "HSE06, relaxed": 2.8}, "range_in_decades": 2.9, "H's_rate_over_D's": 1.3}, "250 °C": {"prefactor_THz": 180.0, "log10_of_the_rate_per_second": {"r²SCAN": 6.7, "HSE06": 6.2, "DD-PBE0": 6.0, "HISS": 4.7, "HSE06, relaxed": 6.0}, "range_in_decades": 2.1, "H's_rate_over_D's": 1.3}, "400 °C": {"prefactor_THz": 180.0, "log10_of_the_rate_per_second": {"r²SCAN": 8.4, "HSE06": 8.0, "DD-PBE0": 7.8, "HISS": 6.8, "HSE06, relaxed": 7.8}, "range_in_decades": 1.6, "H's_rate_over_D's": 1.3}}}, {"hop": "H moves among the metals", "saddles_on_the_way": 1, "H_moves_Å": [3.14], "film's_change": {"furthest_move": "O by 0.88 Å", "move_over_0.5_Å": "3 O and 1 Zn", "bonds_broken": "1 In–O and 1 Zn–O", "bonds_made": "1 In–O"}, "saddle": {"its_unstable_mode_moves_most": "H", "hydrogen": [{"nearest_O_Å": 2.231, "its_metals": "In at 1.92 Å (5 O), In at 2.27 Å (6 O)", "Bader_charge_e": -0.42}], "atoms_within_3.5_Å_of_the_moving_H_xyz": "H 0.00 0.00 0.00; In -0.35 0.98 1.62; O 1.89 -0.96 -0.71; In -0.02 1.82 -1.35; O -1.92 1.27 0.16; Zn -0.21 -2.08 -1.25; O -1.70 -1.84 0.00; O 1.07 2.19 0.56; O 1.07 -0.40 2.45; In 1.50 -2.08 1.03; O -0.05 -0.75 -2.67; Ga -2.76 -0.37 -0.25; In 2.81 0.86 -0.18; O 2.02 1.46 -2.10", "imaginary_wavenumber_cm⁻¹": 308}, "end": {"hydrogen_is": "H on metal", "hydrogen": [{"nearest_O_Å": 2.339, "its_metals": "In at 1.75 Å (5 O), In at 2.29 Å (4 O)", "Bader_charge_e": -0.38}]}, "end_over_the_start_eV": {"r²SCAN": 0.6, "HSE06": 0.51, "DD-PBE0": 0.51, "HISS": 0.44, "HSE06, relaxed": 0.52}, "barrier_eV": {"r²SCAN": 0.94, "HSE06": 0.97, "HISS": 1.11, "HSE06, relaxed": 0.98}, "barrier's_range_across_methods": {"eV": 0.17, "percent_of_their_mean": 17}, "zero-point_change_eV": -0.07, "rates": {"100 °C": {"prefactor_THz": 260.0, "log10_of_the_rate_per_second": {"HSE06": 1.3, "DD-PBE0": 1.1, "HISS": -0.5, "HSE06, relaxed": 1.2}, "range_in_decades": 1.8, "H's_rate_over_D's": 1.4}, "250 °C": {"prefactor_THz": 190.0, "log10_of_the_rate_per_second": {"HSE06": 4.9, "DD-PBE0": 4.8, "HISS": 3.6, "HSE06, relaxed": 4.8}, "range_in_decades": 1.3, "H's_rate_over_D's": 1.3}, "400 °C": {"prefactor_THz": 160.0, "log10_of_the_rate_per_second": {"HSE06": 6.9, "DD-PBE0": 6.8, "HISS": 5.9, "HSE06, relaxed": 6.9}, "range_in_decades": 1.0, "H's_rate_over_D's": 1.3}}, "notes": ["At the saddle, in r²SCAN, the highest filled level lies over the conduction edge or within 0.3 eV of it, so in a larger cell the band may take its electrons."]}]}], "note_on_the_runs": "A run of rough relaxations has up to four, with the time of all and the steps of the longest.", "run_times": ["rough r²SCAN relaxations of a search, in our DFT code, 11 runs (175 atoms): 164 to 541 s each on 8 vCPUs (AMD EPYC).", "rough r²SCAN bands, with their saddles and descents, in our DFT code, 42 runs (175 atoms): 207 to 2,255 s each on 8 vCPUs (AMD EPYC, Intel Xeon).", "r²SCAN saddle search and single point, in our DFT code, 6 runs (175 atoms): 204 to 397 s each on 8 vCPUs (AMD EPYC).", "single points in HSE06, DD-PBE0, HISS, with the search for lower states, in our DFT code, 10 runs (175 atoms): 38 to 112 s each on one H200.", "HSE06 saddle search and single point, in our DFT code, 5 runs (175 atoms): 28 to 37 s each on one H200.", "r²SCAN relaxation and single point, in our DFT code, 5 runs (175 atoms): 165 to 299 s each on 8 vCPUs (AMD EPYC).", "HSE06 relaxation and single point, in our DFT code, 5 runs (175 atoms): 21 to 31 s each on one H200.", "the whole cell's rough r²SCAN force constants, by finite differences, in our DFT code, 7 runs (175 atoms): 184 to 222 s each on one H200.", "the whole cell's rough r²SCAN force constants, by finite differences, in our DFT code, 2 runs (175 atoms): 221 to 244 s each on one H100.", "single points in r²SCAN, HSE06, DD-PBE0, HISS, with the search for lower states, in our DFT code, 3 runs (175 atoms): 50 to 72 s each on one H100."]}